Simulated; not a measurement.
{"fragment": "CH3CH(CH3)NCHCHNC(CH2)CH3", "formula": "C8H14N2", "face": "NiAl(100)", "about": "Part of a network of reactions for the thermal atomic layer deposition of NiAl on itself. The slab was cut from the crystal at rev-vdW-DF2's lattice (a = 2.881 Å), and is 8.6 Å thick, with its lowest 57% of atoms held and Al outermost. In rev-vdW-DF2 its surface energy is 26% above that of the lowest face that was tried, (110), at chemical potentials midway between those of the film's equilibria with its two neighbouring solids. In rev-vdW-DF2's tests of this slab with Cl, CO and an adatom, a finer k-mesh than the energies' moved an energy of adsorption by up to 0.02 eV (1.4%), a wider cell (where the site was the same) by 0.007 eV (0.4%), and more held layers by 0.03 eV (1.9%), where the percentages are of those energies' mean size.", "method": "Plane-wave PAW DFT. rev-vdW-DF2 made the structures and vibrations, from starts that learned potentials proposed, and r²SCAN+rVV10, optB88-vdW and RPBE are single points on those structures. optB88-vdW is close kin to rev-vdW-DF2, so their agreement shows little, and RPBE has no dispersion, so it binds large fragments too weakly. A star marks what is adsorbed. Each fragment is alone in its cell on a clean face, where a film that grows is crowded and rough. Energies are electronic, with no zero-point energy unless they say so. The slab is Al72Ni54, with its lowest 72 atoms held, in a cell of 1.49 nm² by 27.5 Å, with a dipole correction. Its k-mesh is 2×2 shifted for structures and 3×3 shifted for energies, which are extrapolated from a Gaussian smearing of 0.2 eV. Each energy had a search for lower electronic states. rev-vdW-DF2's also tested for a magnet, and the other methods have spin only where it found one. Free molecules and solids were relaxed in rev-vdW-DF2 too, in cells and meshes of their own, and each method has one cutoff for them and the slab. Atoms count as bonded within 1.22 times the sum of their covalent radii plus 0.1 Å, and hollows of different stacking aren't told apart. Wavenumbers are with the slab held still, so by the reduced mass the stretch of a bond to one of its atoms is too low, by up to about half where that atom is much the lighter.", "search": "The learned potential PET-MAD relaxed 112 starts, which were made by docking it at random sites. It then tried 96 changes to the lowest. Another learned potential relaxed 144 more starts. DFT relaxed 4 of the proposed structures.", "known_errors": ["Against 9 binding energies of H, O and small molecules on Ru, Rh and Ir, derived from measurements, the mean absolute error was 0.33 eV (29% of the mean size) in rev-vdW-DF2, 0.49 (43%) in r²SCAN+rVV10, 0.33 (29%) in optB88-vdW and 0.29 (25%) in RPBE. In rev-vdW-DF2, all of them were too strong. RPBE's error is mostly that of NH₃ and two alkanes, which it binds too weakly or not at all. In rev-vdW-DF2, 7 differences between them of over 0.2 eV (0.61 on average) were 25% off, and 100% had the right sign. So rev-vdW-DF2 missed our pass mark (0.2 eV and 25%, with differences under 50% off and 85% right in sign). Trends between faces are barely tested. No measured case had a halogen, a precursor or a large ligand, or was on Mo or a compound.", "A random 75 early fragments were searched again, about three times as hard and from another seed. In rev-vdW-DF2 that found a state over 0.1 eV lower (3% of a mean formation energy) in 6 of them, by at most 0.8 eV. The larger ones among them had had about 50 to 65 starts on PET-MAD, where later ones have 112."], "first_starts_that_became_something_else_on_PET-MAD": {"CH3CH(CH3)NCCHNC(CH2)CH3* + H*": 2, "cyclo[C(CH2)(CH3)CH(NCH(CH3)2)CHN]*": 1, "CH3CH(CH3)NCHCNC(CH2)CH3* + H*": 1, "cyclo[C(CH3)CH2CH(NCH(CH3)2)CHN]*": 1}, "adsorption_energy_eV": {"reaction": "CH3CH(CH3)NCHCHNC(CH2)CH3(g) → CH3CH(CH3)NCHCHNC(CH2)CH3*", "rev-vdW-DF2": -5.02, "r²SCAN+rVV10": -5.39, "optB88-vdW": -5.17, "RPBE": -2.8, "range": "2.59 eV, 56% of their mean size (0.37 eV without RPBE)", "signs": "agree"}, "formation_energy_eV": {"reaction": "8 CH4(g) + 2 NH3(g) → CH3CH(CH3)NCHCHNC(CH2)CH3* + 12 H2(g)", "rev-vdW-DF2": 4.6, "r²SCAN+rVV10": 5.48, "optB88-vdW": 4.31, "RPBE": 8.04, "range": "3.73 eV, 67% of their mean size (1.17 eV without RPBE)", "signs": "agree"}, "desorption": {"about": "Whole, by detailed balance with an ideal gas, assuming that every collision sticks with no barrier, on 15 sites a nm². It may react sooner. The adsorbate's atoms vibrate harmonically on a rigid slab, with imaginary modes and those under 50 cm⁻¹ raised to that, which understates the entropy of what is loosely bound.", "°C": [200, 300, 400], "rev-vdW-DF2_zero_point_change_on_adsorbing_eV": 0.0, "free_energy_of_adsorption_at_10_Pa_eV": {"rev-vdW-DF2": [-3.36, -3.01, -2.66], "r²SCAN+rVV10": [-3.73, -3.38, -3.03], "optB88-vdW": [-3.51, -3.15, -2.81], "RPBE": [-1.14, -0.79, -0.44]}, "log10_rate_constant_per_s": {"rev-vdW-DF2": [-31.9, -22.6, -16.1], "r²SCAN+rVV10": [-35.9, -25.9, -18.9], "optB88-vdW": [-33.5, -23.9, -17.3], "RPBE": [-8.3, -3.1, 0.5], "range": [27.6, 22.8, 19.4], "range_without_RPBE": [4.0, 3.3, 2.8]}}, "in_rev-vdW-DF2": {"bonded": "C to 1 Al (×2); N to 2 Al (×2)", "bonds_to_the_slab_Å": {"C1–Al(s)": [2.02], "C4–Al(s)": [2.1], "N9–Al(s)": [1.96, 2.1], "N14–Al(s)": [1.99, 2.14]}, "own_bonds_Å": {"C1–C4": 1.54, "C4–C5": 1.52, "C4–N9": 1.54, "N9–C10": 1.41, "C10–C12": 1.35, "C12–N14": 1.44, "N14–C15": 1.51, "C15–C17": 1.52, "C15–C21": 1.53}, "bader_charge_e": -3.11, "bader_charges_e": {"C1": -0.64, "C4": -0.29, "C5": 0.02, "N9": -1.5, "C10": 0.3, "C12": 0.23, "N14": -1.47, "C15": 0.3, "C17": 0.01, "C21": 0.01}, "work_function_eV": {"clean": 4.24, "with_it": 3.72}, "largest_move_of_a_slab_atom_Å": 0.34, "wavenumbers_cm-1": "69 79 90 143 152 172 201 214 221 235 244 282 297 325 344 351 388 433 471 526 535 566 599 664 704 735 792 837 874 880 896 922 925 977 986 1000 1065 1101 1104 1109 1117 1131 1154 1210 1286 1304 1341 1346 1349 1365 1368 1422 1430 1430 1435 1442 1450 1571 2767 2876 2883 2927 2930 2939 2942 2990 2993 2994 3007 3011 3051 3072", "poses_and_their_eV_above_it_on_the_structures_mesh": [["C to 1 Al (×2); N to 2 Al (×2)", 0.0], ["C to 1 Al (×3); N to 1 Al; N to 2 Al", 0.01], ["C to 1 Al (×4); N to 2 Al (×2)", 0.06], ["C to 1 Al (×3); N to 1 Al (×2)", 0.16]], "structure_Å": "C1 0.00 0.00 2.00; H2 -0.82 -0.60 2.43; H3 0.84 -0.05 2.72; C4 -0.48 1.44 1.80; C5 -1.22 2.01 3.00; H6 -1.56 3.05 2.84; H7 -0.59 1.99 3.92; H8 -2.11 1.40 3.20; N9 0.75 2.30 1.45; C10 1.31 3.17 2.41; H11 0.65 3.77 3.04; C12 2.65 3.37 2.43; H13 3.08 4.12 3.10; N14 3.53 2.53 1.68; C15 4.46 1.80 2.61; H16 5.13 1.22 1.94; C17 3.72 0.80 3.48; H18 4.43 0.25 4.12; H19 3.18 0.06 2.87; H20 2.99 1.30 4.13; C21 5.35 2.74 3.43; H22 4.79 3.26 4.22; H23 6.15 2.16 3.91; H24 5.83 3.50 2.78; Al(s) 0.37 -0.71 0.14; Al(s) -1.63 1.35 0.05; Al(s) 2.30 1.52 0.26; Al(s) 0.33 3.37 -0.14; Al(s) 4.34 3.34 0.05"}, "run_times": ["a search for a fragment's poses with the learned potential PET-MAD (150 atoms): 1,391 s on 16 vCPUs (AMD EPYC).", "relaxations with a learned potential, and not DFT (150 atoms): 27 s on one shared H100.", "rev-vdW-DF2 relaxation of a slab, 5 runs (126 to 150 atoms): 69 to 446 s each on 16 vCPUs (AMD EPYC, Intel Xeon).", "rev-vdW-DF2 single point on a slab, with a search for lower electronic states, 4 runs (126 to 150 atoms): 41 to 1,324 s each on 16 vCPUs (AMD EPYC, Intel Xeon).", "r²SCAN+rVV10 single point on a slab, with a search for lower electronic states, 2 runs (126 to 150 atoms): 311 to 320 s each on 16 vCPUs (AMD EPYC, Intel Xeon).", "optB88-vdW single point on a slab, with a search for lower electronic states, 2 runs (126 to 150 atoms): 124 to 259 s each on 16 vCPUs (AMD EPYC, Intel Xeon).", "RPBE single point on a slab, with a search for lower electronic states, 2 runs (126 to 150 atoms): 196 to 317 s each on 16 vCPUs (Intel Xeon).", "rev-vdW-DF2 force constants of an adsorbate by finite differences in the DFT code, 4 runs (150 atoms): 903 to 1,309 s each on 16 vCPUs (AMD EPYC, Intel Xeon)."]}